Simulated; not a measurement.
{"formula": "Sr3Ti2VO9", "space_group": "C2/m", "property": "surface energy and band edges", "of": {"face": "(1 1 0)", "terminations": ["half a plane of O, with SrVO at 0.75 Å beneath it as cut", "half a plane of O, with SrTiO at 0.83 Å beneath it as cut"]}, "method": {"name": "r²SCAN+U (U = 1.4 eV on Ti and 1 eV on V) on a slab, with HSE06 for the band edges that are marked so", "program": "dft", "known_error": "Magnets with a gap are untested, and on ten faces of other crystals ionisation energies were on average 0.8 eV too low in r²SCAN and 0.4 eV off in HSE06, and up to 1.7 and 1.1 too low. No slab in those tests had a U."}, "notes": ["The slab was started in the crystal's magnetic order, and no other was tried at the face.", "The band edges are the crystal's own, and leave out the face's states in the gap, which either side may hold.", "The moments are sizes, for each element's outermost atoms, however deep those lie. Each is within a sphere whose radius is about 0.4 of its atom's shortest bond, so a change in that bond at the face changes the value by that alone.", "The cut leaves half of one plane on each side, and a face that ends in a whole plane can have very different values.", "The cut breaks 27.0 Sr–O (2.71 to 2.83 Å), 5.4 Ti–O (1.97 to 2.02 Å) and 5.4 V–O (1.98 Å) bonds per nm², for the two new faces together.", "The slab's two sides differ, so its energy and stress are their means, and any pair of numbers is in the order of the terminations.", "The slab is bare and stoichiometric. A learned potential (PET-OMat) chose its cut and starting positions, from which r²SCAN+U relaxed it, with its middle held. A reconstruction may have been missed.", "The remaining notes are on the crystal's structure and ground state.", "r²SCAN+U can choose the wrong magnetic order, or give one to a crystal that really has none.", "A U can give moments to a compound with one d electron that really has none, as it does the metal SrVO₃, and VO₂, whose ions really pair.", "With a U, an order of the d orbitals can distort a crystal far more than it really does."], "caution": "Some of these results are doubtful; see the notes after them.", "structure": {"cell": {"a": 9.503, "b": 5.532, "c": 6.745, "beta": 90.78}, "sites": [["Sr", "2a", 0, 0, 0], ["Sr", "4i", 0.3334, 0, 0.334], ["Ti", "4i", 0.3347, 0, 0.8319], ["V", "2c", 0, 0, 0.5], ["O", "2b", 0, 0.5, 0], ["O", "4e", 0.25, 0.25, 0], ["O", "4i", 0.1558, 0, 0.6672], ["O", "8j", 0.089, 0.2518, 0.3361]], "relaxed_in": "r²SCAN+U (U = 1.4 eV on Ti and 1 eV on V)", "starting_structure": "a calculated one from the Alexandria database", "slab": {"atoms": 150, "thickness_A": 23.9, "surface_cell": {"a": 8.65, "b": 8.75, "gamma": 101.6}}}, "values": {"mean_surface_energy_J_per_m2": 1.14, "ionisation_energy_eV": [5.18, 5.48], "electron_affinity_eV": [4.41, 4.71], "ionisation_energy_hse06_eV": [6.38, 6.55], "electron_affinity_hse06_eV": [4.23, 4.4], "filled_surface_states_above_valence_top_eV": 0.5, "mean_tensile_surface_stress_averaged_over_directions_N_per_m": 0.3, "outer_atoms_move_out_from_slab_middle_A": [{"O": 0.38}, {"O": 0.36}], "moment_within_spheres_of_topmost_atoms_μB": [{"V": 0.64}, {"V": 0.75}], "their_moment_within_spheres_in_the_crystal_μB": [{"V": 0.75}, {"V": 0.75}]}, "ground_state": {"method": "r²SCAN+U", "program": "dft", "energy_above_hull_meV_per_atom": 3, "magnetic_order": "antiferromagnetic"}, "notes_on_the_results": {"notes": ["Relaxing moves O atoms by up to 1.4 Å, so the values are of a face that has rearranged, and may no longer end as it was cut.", "In HSE06 the crystal and the slab may have their open shells in different states, so its band edges are less sure.", "In the slab's middle, the orbitals that have a U started from the crystal's own filling. Near its faces they went on from a thinner slab's, which had started from that too. The free atoms were slightly shaken. Some or all of the outer V ions ended in another filling than the crystal's. The outer ions' other fillings weren't searched, and one may lie lower.", "Another cut of this face gives 1.19 J/m², as the mean of its two sides.", "The remaining notes are on the crystal's structure and ground state.", "The crystal's relaxation began in space group P-3m1 with 15 atoms in the primitive cell, and didn't keep that symmetry."]}, "run_times": {"this_property": ["The learned potential PET-OMat, first guess at the structure, which DFT may not use (30 atoms): 10 s on 4 vCPUs (AMD EPYC).", "The learned potential PET-OMat, screening and relaxations of candidate slabs, 4 runs: from 1.8 min (at most 96 atoms, 1 face) to 5.0 min (at most 200 atoms, 5 faces) on 16 vCPUs (AMD EPYC), summing to 13 min.", "r²SCAN+U relaxation in a fixed cell, 12 runs (spin-polarised): from 2.2 min (30 atoms, 90 k-points, 6 steps) to 26 min (150 atoms, 9 k-points, cell with vacuum, 8 steps) on 16 vCPUs, summing to 2.7 h.", "r²SCAN+U single point, 17 runs (spin-polarised): from 17 s (30 atoms, 90 k-points) to 20 min (150 atoms, 16 k-points, cell with vacuum) on 16 vCPUs, summing to 2.1 h.", "r²SCAN+U single point with band energies, 5 runs (spin-polarised): from 16 s (30 atoms, 24 k-points, bands at 1 k-point) to 30 min (150 atoms, 16 k-points, bands at 20 k-points, cell with vacuum) on 16 vCPUs, summing to 75 min.", "HSE06 single point with band energies (30 atoms, 24 k-points, bands at 6 k-points, spin-polarised): 1.9 min on 16 vCPUs (Intel Xeon).", "HSE06 single point, 3 runs (90 atoms, 4 k-points, spin-polarised, cell with vacuum): 1.7 to 1.9 h each on 32 vCPUs (Intel Xeon), summing to 5.4 h.", "Together these used 272 vCPU-hours.", "These runs were for 4 cuts of its faces together."]}}